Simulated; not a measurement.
{"formula": "Ca2Pd2Pt4P", "space_group": "I4/mmm", "property": "electric field gradients and quadrupole couplings", "method": {"name": "r²SCAN", "program": "dft", "known_error": "In our tests on 74 crystals, 83 quadrupole couplings of various elements lay typically 10% from the measured ones, and within 25% four times in five, though small ones can be far off."}, "notes": ["The gradients are for atoms at rest. Vzz is the tensor's principal value of largest size. A coupling is the size of eQVzz/h, for the isotope's tabulated quadrupole moment Q (Stone, IAEA, INDC(NDS)-0833, 2021).", "Spin–orbit coupling is left out, which can move the gradients at and beside Pt. In our tests it moved some heavy elements' by next to nothing, and Bi's in Bi₂Se₃ by over half."], "caution": "Some of these results are doubtful; see the notes after them.", "values": {"sites": {"Ca": {"Vzz_1e21_V_per_m2": -1.03, "asymmetry": 0.0, "Vzz_axis": "along c", "isotope": "43Ca", "quadrupole_coupling_size_MHz": 1.01, "highest_NQR_line_MHz": 0.217}, "Pd": {"Vzz_1e21_V_per_m2": null}, "Pt": {"Vzz_1e21_V_per_m2": null}, "P": {"Vzz_1e21_V_per_m2": 1.78, "asymmetry": 0.0}}}, "structure": {"cell": {"a": 5.994, "c": 8.697}, "sites": [["Ca", "4d", 0, 0.5, 0.25], ["Pd", "4e", 0, 0, 0.2659], ["Pt", "8h", 0.2673, 0.2673, 0], ["P", "2a", 0, 0, 0]], "relaxed_in": "r²SCAN", "starting_structure": "a calculated one from the Alexandria database"}, "ground_state": {"method": "r²SCAN", "program": "dft", "energy_above_hull_meV_per_atom": 40, "magnetic_order": "none"}, "notes_on_the_results": {"notes": ["In 10²¹ V/m², Vzz comes out as −3.04 (asymmetry 0.00) at Pd and −6.82 (asymmetry 0.69) at Pt. That isn't given as a value, since it's what is left of large parts that cancel, on which our codes have disagreed.", "At P, a coarser mesh of k-points may change the gradient by up to a quarter, or by 0.04 × 10²¹ V/m² where it is small."]}, "run_times": {"this_property": ["r²SCAN single point with electric field gradients (9 atoms, 14×14×14 k-mesh): 14 s on 16 vCPUs (AMD EPYC).", "r²SCAN single point with electric field gradients (9 atoms, 11×11×11 k-mesh): 25 s on 4 vCPUs (AMD EPYC).", "Together these used 5.4 vCPU-minutes."]}}